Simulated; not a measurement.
{"formula": "Ba2CuUS5", "space_group": "Cmc2_1", "property": "Bader charges", "method": {"name": "r²SCAN+rVV10, with Bader's analysis of the density", "program": "our DFT code", "known_error": "In our tests on over 100 crystals, our DFT code's and VASP's mean charges of an element differed by 0.01 e in the median, and by about 0.3 e at most, in perchlorates, where our DFT code's match a calculation with all the electrons."}, "notes": ["Sites are numbered by element in the order of the structure's list, and are given only where an element's atoms differ by 0.05 e or more.", "A Bader charge is not an oxidation state: in a salt it's usually smaller, and in an alloy it also counts how the atoms share the space.", "Our own script averages the atoms' charges, and gives any maximum of the density on a bond between two like atoms of a non-metal or metalloid to those atoms.", "The values leave out spin–orbit coupling.", "The remaining notes are on the crystal's structure and ground state.", "A partly filled 5f shell has several states in r²SCAN, and a calculation can end in one that is up to 0.1 eV per atom above the lowest, with another gap and another ranking of the magnetic orders.", "The ground state's moments on uranium are the spins alone, without the orbital moments that spin–orbit coupling brings. The real moments on uranium, and their order, may be quite different, or they may vanish.", "r²SCAN puts the filled 5f levels of uranium too high and the empty ones too low, so the real gap may be much wider than r²SCAN's.", "The ground state's band edges weren't searched for again with spin–orbit coupling, so its gap with that may be too wide. The ground state's two gaps alone don't show whether spin–orbit coupling has inverted the bands.", "r²SCAN+rVV10 can choose the wrong magnetic order, or give one to a crystal that really has none."], "structure": {"cell": {"a": 4.103, "b": 17.442, "c": 12.753}, "sites": [["Ba", "4a", 0, 0.1133, 0], ["Ba", "4a", 0, 0.1171, 0.361], ["Cu", "4a", 0, 0.4355, 0.2676], ["U", "4a", 0, 0.1935, 0.6735], ["S", "4a", 0, 0.0481, 0.6772], ["S", "4a", 0, 0.3004, 0.0358], ["S", "4a", 0, 0.3057, 0.3126], ["S", "4a", 0, 0.3409, 0.6794], ["S", "4a", 0, 0.4999, 0.4218]], "relaxed_in": "r²SCAN+rVV10", "starting_structure": "a calculated one from the Alexandria database"}, "values": {"mean_charges_e": {"Ba": 1.47, "Cu": 0.5, "U": 2.12, "S": -1.11}, "charges_of_unlike_sites_e": {"S1": -0.93, "S2": -1.14, "S3": -1.1, "S4": -1.17, "S5": -1.22}, "mean_basin_volumes_Å3": {"Ba": 25.9, "Cu": 13.6, "U": 18.7, "S": 28.8}}, "ground_state": {"method": "r²SCAN+rVV10", "program": "our DFT code", "energy_above_hull_meV_per_atom": 7, "magnetic_order": "antiferromagnetic"}, "run_times": {"this_property": ["Our DFT code, r²SCAN+rVV10 single point with Bader charges (36 atoms, 96 k-points, spin-polarised): 18 min on 16 vCPUs (Intel Xeon)."]}}